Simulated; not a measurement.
{"formula": "Mg8In5Ga", "space_group": "I-4", "property": "relaxed structure and formation energy", "method": {"name": "r²SCAN", "program": "dft", "known_error": "On alloys and other crystals with few anions or none in our tests, it missed measured formation enthalpies by 0.05 eV per atom and volumes by 1.5% on average. Its competing phases and elements may have used any of our builds. Put on one zero, their energies agreed within 0.13 meV per atom in nine of ten, but about one magnetic run in fifty ended in another state."}, "notes": ["The hull is built from a list of measured and predicted phases of these elements, in the same method. Most of those were relaxed by a learned potential and then loosely by DFT, which in a few left the potential's cell as it was.", "The states at the Fermi level are averaged over about 0.1 eV.", "A label such as Mg1 counts that element's sites, in the structure's order.", "The formation energy is relative to hcp Mg, tetragonal In and α-Ga.", "Our list of phases has no other structure of this formula, so none was compared."], "values": {"formation_energy_eV_per_atom": -0.039, "energy_above_hull_meV_per_atom": 103, "cohesive_energy_eV_per_atom": 2.08, "band_gap_eV": 0.0, "states_at_fermi_level_per_eV_per_atom": 0.43, "unenhanced_sommerfeld_coefficient_mJ_per_K2_per_mol_of_atoms": 1.02, "density_g_per_cm3": 4.26, "volume_Å3_per_atom": 23.34, "magnetic_order": "none", "dimensions_of_bonding": 3, "is_polar": false, "nearest_neighbours_Å": {"Mg–Ga": 2.73, "Mg–In": 2.9}, "neighbours": {"Mg1": "5 In at 2.95 to 3.26 Å, 4 Mg at 3.15 to 3.36 Å and 1 Ga at 3.34 Å", "Mg2": "1 Ga at 2.73 Å, 5 In at 2.90 to 3.12 Å and 3 Mg (1 at 3.18, 1 at 3.33 and 1 at 3.36 Å)", "In1": "8 Mg (4 at 2.90 and 4 at 2.95 Å) [distorted triangular dodecahedron]", "In2": "8 Mg at 2.97 to 3.26 Å and 2 In at 3.25 Å", "Ga": "8 Mg (4 at 2.73 and 4 at 3.34 Å)"}, "shortest_distances_of_other_pairs_Å": {"In–Ga": 3.96}, "lowest_mixture_of_other_formulas": [{"formula": "MgIn", "space_group": "P4/mmm", "share_of_atoms": 0.524, "formation_energy_eV_per_atom": -0.136, "structure_is_from": "the Materials Project"}, {"formula": "Mg6In2Ga", "space_group": "P-62m", "share_of_atoms": 0.429, "formation_energy_eV_per_atom": -0.145, "structure_is_from": "Alexandria"}, {"formula": "MgGa", "space_group": "Cmcm", "share_of_atoms": 0.048, "formation_energy_eV_per_atom": -0.173, "structure_is_by_analogy": true}], "energy_above_that_mixture_meV_per_atom": 103}, "structure": {"cell": {"a": 8.581, "c": 8.877}, "sites": [["Mg", "8g", 0.0626, 0.3275, 0.9182], ["Mg", "8g", 0.0902, 0.1951, 0.2516], ["In", "2a", 0, 0, 0], ["In", "8g", 0.1021, 0.2138, 0.5855], ["Ga", "2c", 0, 0.5, 0.25]], "relaxed_in": "r²SCAN", "before_relaxation": {"source": "a calculated one from the Alexandria database", "space_group": "I-4", "cell": {"a": 8.85, "c": 8.614}, "sites": [["Mg", "8g", 0.0506, 0.3329, 0.9276], ["Mg", "8g", 0.1075, 0.209, 0.2542], ["In", "2a", 0, 0, 0], ["In", "8g", 0.0912, 0.2032, 0.5983], ["Ga", "2c", 0, 0.5, 0.25]]}}, "notes_on_the_results": {"notes": ["DFT reaches this structure both by itself and after a learned potential has taken the relaxation's first steps. No distortion of lower symmetry was looked for, except any that an order of spins or orbitals brings, so the crystal may be unstable against one.", "No moments survive from a start with parallel spins."]}, "run_times": {"relaxation_and_ground_state": ["The learned potential PET-MAD, first guess at the structure, which DFT may not use (14 atoms): 12 s on 4 vCPUs (Intel Xeon).", "r²SCAN single point, 4 runs (14 atoms): from 14 s to 25 s (both of those: 3×3×3 k-mesh, spin-polarised) on 4 vCPUs, summing to 68 s.", "r²SCAN single point (14 atoms, 256 k-points): 12 s on 16 vCPUs (Intel Xeon).", "r²SCAN relaxation, 2 runs (14 atoms): 11 s (45 k-points, 7 steps) and 19 s (108 k-points, 6 steps) on 16 vCPUs (Intel Xeon).", "r²SCAN single point with band energies (14 atoms, 192 k-points, bands at 128 k-points): 19 s on 16 vCPUs (Intel Xeon).", "Together these used 22 vCPU-minutes."]}}